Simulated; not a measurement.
{"formula": "RbOs2O6", "space_group": "Fd-3m", "property": "Mössbauer parameters", "of": {"nucleus": "189Os"}, "method": {"name": "r²SCAN", "program": "dft", "known_error": "These runs use the DFT code's usual PAW data, as the ground state did."}, "notes": ["The parameters are for atoms at rest. Velocities are for the γ ray of 36.2 keV. The coupling is eQVzz, for the ground level's tabulated quadrupole moment Q of +860 mb (Stone, IAEA, INDC(NDS)-0833, 2021).", "The hyperfine field rests on the calculated magnetic order, leaves out its orbital and dipolar parts, which can be as large, and isn't given as a value. It has hardly been tested at this nucleus, and may be several times off.", "The isomer shift is against a source of ¹⁸⁹Ir, from the density at the nucleus by a straight line that is fitted to the measured shifts of 5 sites. So few sites, none of them in an alloy, make the known error itself unsure, and three of them are complex ions, which we calculated in salts of our own choice. We haven't compared this nucleus's calculated couplings with measured ones.", "Spin–orbit coupling is left out, which can move the gradients at and beside Os. In our tests it moved some heavy elements' by next to nothing, and Bi's in Bi₂Se₃ by over half.", "The gradients are those of the magnetic state, whose order, uneven filling of the orbitals or slight distortion can give a site a gradient or an asymmetry that the structure's symmetry forbids.", "The gradient at Os depends on how its open d shell is filled, which spin–orbit coupling, left out here, can change. In our tests on four salts of Fe with nearly degenerate d orbitals, the splittings were mostly 1.6 to 3 times too large.", "The remaining notes are on the crystal's structure and ground state.", "Without a U, r²SCAN can turn an insulating oxide or halide with moments into a metal.", "The magnetic orders were compared without spin–orbit coupling, which is strong on Os, and can change which is lowest.", "r²SCAN can give a metal moments that are too large, or that the real one lacks, and can choose the wrong order."], "caution": "The crystal's structure or ground state is in some doubt; see the notes after the results.", "values": {"sites": {"Os": {"isomer_shift_mm_per_s": -0.39, "quadrupole_coupling_mm_per_s": -6.07, "Vzz_1e21_V_per_m2": -8.52, "asymmetry": 0.27, "Vzz_axis": "along ⟨111⟩", "contact_hyperfine_field_T": null}}}, "structure": {"origin_choice": 2, "cell": {"a": 10.113}, "sites": [["Rb", "8a", 0.125, 0.125, 0.125], ["Os", "16d", 0.5, 0.5, 0.5], ["O", "48f", 0.434, 0.125, 0.125]], "relaxed_in": "r²SCAN", "starting_structure": "a measured one from the Crystallography Open Database"}, "ground_state": {"method": "r²SCAN", "program": "dft", "energy_above_hull_meV_per_atom": 0, "magnetic_order": "antiferromagnetic"}, "notes_on_the_results": {"notes": ["At Os the calculation gives a contact hyperfine field of size 52.1 T.", "By Löwdin's projections in the DFT code, Os's d orbitals hold 5.70 electrons, and dxy + dx²−y² − (dxz + dyz)/2 − dz² is −0.07, with z along the axis of Vzz. These counts move charge from anions to cations, so they compare only between sites with like neighbours, and to about 0.03 electron. A positive imbalance makes Vzz more positive, but uneven p orbitals, which aren't counted, often outweigh it.", "The remaining notes are on the crystal's structure and ground state.", "In its magnetic order, a distortion shifts atoms by up to 0.08 Å, which is averaged out in the structure that is given.", "Spin–orbit coupling takes the ground state's density of states at the Fermi level from 0.25 to 0.33 per eV per atom."]}, "run_times": {"this_property": ["r²SCAN single point with electric field gradients (36 atoms, 245 k-points, spin-polarised): 54 s on 16 vCPUs (Intel Xeon).", "r²SCAN single point with electric field gradients on a coarser k-mesh as a check (36 atoms, 96 k-points, spin-polarised): 3.5 min on 4 vCPUs (Intel Xeon).", "r²SCAN single point (36 atoms, 245 k-points, spin-polarised): 2.4 min on 16 vCPUs (AMD EPYC).", "Together these used 67 vCPU-minutes."]}}